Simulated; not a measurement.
{"formula": "C11H10Cl2N4OZn", "space_group": "Fdd2", "property": "electronic permittivity and Born charges", "method": {"name": "HSE06 perturbation theory, with the ions held, on the structure from r²SCAN+rVV10", "program": "dft", "known_error": "In our tests of HSE06 on 19 crystals without moments, the electronic permittivity was typically 2% from the measured one, and at worst 35% too low, but no tested crystal was molecular or hydrogen-bonded."}, "notes": ["The indices and the reflectance, at normal incidence, hold well below the gap and above the vibrations, and the polarisability is by Clausius and Mossotti's relation. A single permittivity is a mean over directions, and the single index and the reflectance follow from the mean electronic permittivity. The principal indices are listed lowest first, and the birefringence is their spread.", "Tensors have x along a and y in the plane of a and b, and a Born tensor is that of the atom at its site's listed position, with a row for each direction of the field. An element's sites are numbered in the structure's order.", "The structure's stability wasn't tested in HSE06.", "The remaining notes are on the crystal's structure and ground state.", "The gap in r²SCAN+rVV10 is typically 20 to 30% too narrow, by our tests."], "values": {"electronic_permittivity": 2.67, "refractive_index": 1.63, "principal_refractive_indices": [1.615, 1.616, 1.668], "birefringence": 0.053, "reflectance_below_the_gap": 0.058, "electronic_polarisability_Å3_per_formula_unit": 29.5, "electronic_permittivity_tensor": [[2.78, 0, 0], [0, 2.61, 0], [0, 0, 2.61]], "born_charges_e": [{"site": "Zn", "mean": 1.95, "tensor": [[1.96, 0.18, 0], [0.03, 1.75, 0], [0, 0, 2.13]]}, {"site": "C1", "mean": 2.26, "tensor": [[3.13, -1.59, 0], [-1.12, 1.51, 0], [0, 0, 2.14]]}, {"site": "C2", "mean": -0.02, "tensor": [[-0.17, -0.15, 0.16], [-0.01, 0, 0.02], [0.01, -0.13, 0.1]]}, {"site": "C3", "mean": 0.58, "tensor": [[1.44, 0.45, -0.86], [0.8, 0.18, -0.72], [-0.39, -0.39, 0.11]]}, {"site": "C4", "mean": 0.1, "tensor": [[0.04, 0.22, -0.33], [-0.25, 0.15, -0.52], [0.16, 0.12, 0.11]]}, {"site": "C5", "mean": 0.06, "tensor": [[-0.02, 0.22, -0.17], [-0.12, 0.03, 0.07], [0, -0.22, 0.16]]}, {"site": "C6", "mean": -0.12, "tensor": [[-0.21, 0.16, -0.16], [-0.05, 0.05, -0.14], [-0.08, -0.01, -0.19]]}, {"site": "O", "mean": -1.34, "tensor": [[-1.11, 0.29, 0], [0.29, -0.98, 0], [0, 0, -1.94]]}, {"site": "N1", "mean": -1.44, "tensor": [[-2.26, 0.79, 0.34], [0.88, -0.96, -0.09], [0.18, 0.07, -1.11]]}, {"site": "N2", "mean": -0.65, "tensor": [[-0.61, -0.25, 0.32], [-0.24, -0.52, 0.27], [0.27, 0.23, -0.83]]}, {"site": "H1", "mean": 0.14, "tensor": [[0.09, 0.02, -0.02], [0.04, 0.14, 0.02], [0, 0, 0.17]]}, {"site": "H2", "mean": 0.15, "tensor": [[0.17, -0.04, 0.03], [0.01, 0.11, 0.07], [0, 0.01, 0.17]]}, {"site": "H3", "mean": 0.23, "tensor": [[0.12, 0.03, 0.06], [0.01, 0.28, 0.08], [0.06, 0.12, 0.29]]}, {"site": "H4", "mean": 0.46, "tensor": [[0.19, 0.25, -0.11], [0.08, 0.22, 0.09], [-0.09, 0.11, 0.97]]}, {"site": "H5", "mean": 0.15, "tensor": [[0.19, -0.01, 0.02], [0.01, 0.12, 0.05], [0.01, 0.05, 0.13]]}, {"site": "Cl", "mean": -1.05, "tensor": [[-0.95, -0.11, 0.16], [-0.11, -0.96, 0.16], [0.19, 0.18, -1.24]]}]}, "structure": {"cell": {"a": 9.725, "b": 17.949, "c": 15.838}, "sites": [["Zn", "8a", 0, 0, 0.0029], ["C", "8a", 0, 0, 0.3195], ["C", "16b", 0.0165, 0.3806, 0.0334], ["C", "16b", 0.0312, 0.1881, 0.5616], ["C", "16b", 0.0355, 0.2781, 0.1293], ["C", "16b", 0.0656, 0.1284, 0.8937], ["C", "16b", 0.1254, 0.4142, 0.0753], ["O", "8a", 0, 0, 0.3967], ["N", "16b", 0.1073, 0.4727, 0.7723], ["N", "16b", 0.1097, 0.0611, 0.9192], ["H", "16b", 0.0186, 0.3475, 0.4294], ["H", "16b", 0.0046, 0.2236, 0.1518], ["H", "16b", 0.0311, 0.0919, 0.48], ["H", "16b", 0.0897, 0.4577, 0.7112], ["H", "16b", 0.0866, 0.2182, 0.8058], ["Cl", "16b", 0.1165, 0.172, 0.3247]], "relaxed_in": "r²SCAN+rVV10", "starting_structure": "a measured one from the Crystallography Open Database"}, "ground_state": {"method": "r²SCAN+rVV10", "program": "dft", "energy_above_hull_meV_per_atom": 191, "magnetic_order": "none"}, "run_times": {"this_property": ["HSE06 single point (58 atoms, 4 k-points): 57 s on 16 vCPUs (Intel Xeon).", "HSE06 DFPT permittivity and Born charges with their ground state (58 atoms, 4 k-points, further k-points of its own for the field's response): 5.3 min on 16 vCPUs (Intel Xeon).", "Together these used 1.7 vCPU-hours."]}}